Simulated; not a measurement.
{"formula": "Tl3La2AcS6", "space_group": "C2/m", "property": "Bader charges", "method": {"name": "r²SCAN+rVV10, with Bader's analysis of the density", "program": "our DFT code", "known_error": "In our tests on over 100 crystals, our DFT code's and VASP's mean charges of an element differed by 0.01 e in the median, and by about 0.3 e at most, in perchlorates, where our DFT code's match a calculation with all the electrons."}, "notes": ["A Bader charge is not an oxidation state: in a salt it's usually smaller, and in an alloy it also counts how the atoms share the space.", "Our own script averages the atoms' charges, and gives any maximum of the density on a bond between two like atoms of a non-metal or metalloid to those atoms.", "The values leave out spin–orbit coupling.", "The remaining notes are on the crystal's structure and ground state.", "The gap in r²SCAN+rVV10 is typically 20 to 30% too narrow, by our tests."], "values": {"mean_charges_e": {"Tl": 0.59, "La": 1.91, "Ac": 2.05, "S": -1.27}, "mean_basin_volumes_Å3": {"Tl": 31.8, "La": 21.4, "Ac": 24.8, "S": 31.8}}, "structure": {"cell": {"a": 7.461, "b": 12.917, "c": 7.754, "beta": 108.69}, "sites": [["Tl", "2a", 0, 0, 0], ["Tl", "4g", 0, 0.3335, 0], ["La", "4h", 0, 0.1666, 0.5], ["Ac", "2d", 0, 0.5, 0.5], ["S", "4i", 0.2282, 0, 0.709], ["S", "8j", 0.2411, 0.3293, 0.7113]], "relaxed_in": "r²SCAN+rVV10", "starting_structure": "a calculated one from the Alexandria database"}, "ground_state": {"method": "r²SCAN+rVV10", "program": "our DFT code", "energy_above_hull_meV_per_atom": 22, "magnetic_order": "none"}, "run_times": {"this_property": ["Our DFT code, r²SCAN+rVV10 single point with Bader charges (12 atoms, 5×5×5 k-mesh): 18 s on 16 vCPUs (Intel Xeon)."]}}